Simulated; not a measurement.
{"formula": "La3P2Se", "space_group": "P-3m1", "property": "optical response and colour of a metal", "method": {"name": "r²SCAN+rVV10", "program": "dft", "known_error": "In our tests on 21 metals, its reflectance near 633 nm missed the measured one by 4 percentage points in the median, but by 19 to 28 in copper, TiN and AuAl₂, and in an earlier test by 38 in VN."}, "notes": ["The spectrum is that of independent particles, without local fields or spin–orbit coupling. The free electrons' damping isn't calculated, but taken as 0.1 eV. The transitions between bands are smeared by 0.1 eV, and their lifetimes, which would smooth peaks and dips, are left out.", "A reflectance is a flat surface's at normal incidence, and the colour is that of its mirror reflection in daylight. They and ε are means over polarisations. The film is free-standing and has that mean ε, and the sunlight is AM1.5G. The sphere is far smaller than the wavelength, and a value for a range is a mean over photon energy.", "r²SCAN+rVV10 misplaces the f levels of La, so the transitions from or to them are unreliable.", "The lowest plasmon is taken as the first energy at which ε₁ rises through zero with an ε₂ under 2, or under 5 if that zero is sharp. The strongest peak of energy loss can lie far higher."], "values": {"unscreened_plasma_energy_of_free_electrons_eV": 3.32, "least_unscreened_plasma_energy_over_polarisations_eV": 2.45, "polarisation_of_plasmon_and_onset": "across c", "lowest_plasmon_eV": 1.27, "interband_onset_eV": null, "width_of_clear_window_above_plasmon_eV": 0.59, "reflectance_percent": {"450 nm": 29, "550 nm": 28, "633 nm": 25, "650 nm": 23}, "permittivity_at_633_nm": {"ε1": 8.5, "ε2": 2.0}, "interband_ε2": {"0.5 eV": 27, "0.75 eV": 4.2, "1 eV": 1.3, "1.25 eV": 0.58, "1.5 eV": 0.31, "2 eV": 2.3, "3 eV": 5.9, "5 eV": 6.9}, "colour_CIELAB": {"L*": 60, "a*": -4, "b*": -1, "C*": 4}, "sunlight_absorbed_by_an_opaque_piece_percent": 64, "daylight_through_a_10_nm_film_percent": 58, "width_of_hyperbolic_range_eV": 0.0, "absorption_of_a_small_sphere_in_water_um2_per_um3": {"400 to 700 nm": 8.0, "700 to 1350 nm": 16}, "mean_interband_ε2_from_800_to_2500_nm": 3.9}, "structure": {"cell": {"a": 4.274, "c": 10.548}, "sites": [["La", "1a", 0, 0, 0], ["La", "2d", "1/3", "2/3", 0.319], ["P", "2d", "1/3", "2/3", 0.8327], ["Se", "1b", 0, 0, 0.5]], "relaxed_in": "r²SCAN+rVV10", "starting_structure": "a calculated one from the Open Quantum Materials Database"}, "ground_state": {"method": "r²SCAN+rVV10", "program": "dft", "energy_above_hull_meV_per_atom": 0, "magnetic_order": "none"}, "notes_on_the_results": {"notes": ["The free electrons' plasma energy is 3.32 eV (3.7 across c and 2.5 along c). The plasmon is given for light polarised across c, where the crystal conducts best. With the transitions between bands, the lowest plasmon lies at 1.27 eV, where that polarisation's ε₁ rises through zero and ε₂, with the free electrons' part, is 0.91. By axis, the lowest plasmons are: 1.27 eV across c and 1.34 eV (a zero at 0.25 eV is too damped) along c.", "Up to 8 eV, the mean ε₂ of the transitions between bands has local peaks of 40 at 0.4 eV, 10 at 4.4 eV and 9.0 at 6.6 eV. For light polarised across c, the ε₂ of the transitions between bands is already over 1 at 0.3 eV, the lowest energy that is looked at, so no onset is given. But it falls under 1 higher up. Counting only energies below 5 eV, it stays there longest from 0.83 eV, and that stretch ends at 1.86 eV. It stays under 1 from the plasmon up to 1.86 eV, which is a clear window of 0.59 eV.", "Between 0.5 and 5 eV, a small sphere of it in water absorbs with its most prominent peak at 1.10 eV, where its cross-section for each volume is 66 μm² per μm³ and ε is −3.3 + 1.4i for the polarisation that absorbs most. The sphere's plasmon needs ε₁ near −3.5 and a small ε₂.", "From 6.63 eV to 6.76 eV, ε₁ is negative for one polarisation and positive for another, and that is the widest of several such stretches. But to count as hyperbolic it has to be larger in size than ε₂ in both, and no such range is 0.05 eV wide. Within that stretch it comes nearest at 6.68 eV, where ε is −0.41 + 8.8i across c and 0.43 + 8.5i along c."]}, "run_times": {"this_property": ["r²SCAN+rVV10 single point with independent-particle optics (6 atoms, 400 k-points, 113 bands, k·p interpolation between the k-points): 55 s on 4 vCPUs (AMD EPYC)."]}}